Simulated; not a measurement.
{"fragment": "Al(CH3)2I", "formula": "AlC2H6I", "face": "η₂-CuAl(001)", "about": "Part of a network of reactions for the thermal atomic layer deposition of CuAl on itself. The slab was cut from the crystal at rev-vdW-DF2's lattice (a = 12.064, b = 4.085, c = 6.914 Å), and is 11.3 Å thick, with its lowest 70% of atoms held and Al and Cu outermost. That cell is monoclinic, with β = 124.9°. In rev-vdW-DF2 it had the lowest surface energy of 43 endings of 6 low-index faces that aren't polar, each in its smallest cell, at chemical potentials midway between those of the film's equilibria with its two neighbouring solids. In rev-vdW-DF2's tests of this slab with Cl, CO and an adatom, a finer k-mesh than the energies' moved an energy of adsorption by up to 0.02 eV (1.6%), a wider cell (where the site was the same) by 0.01 eV (1.1%), and more held layers by 0.05 eV (3.6%), where the percentages are of those energies' mean size. The film is taken to be this form of the crystal, though it may grow in another, or be amorphous.", "method": "Plane-wave PAW DFT. rev-vdW-DF2 made the structures and vibrations, from starts that learned potentials proposed, and r²SCAN+rVV10, optB88-vdW and RPBE are single points on those structures. optB88-vdW is close kin to rev-vdW-DF2, so their agreement shows little, and RPBE has no dispersion, so it binds large fragments too weakly. A star marks what is adsorbed. Each fragment is alone in its cell on a clean face, where a film that grows is crowded and rough. Energies are electronic, with no zero-point energy unless they say so. The slab is Al60Cu55, with its lowest 80 atoms held, in a cell of 1.23 nm² by 30 Å, with a dipole correction. Its k-mesh is 2×2 shifted for structures and 3×3 shifted for energies, which are extrapolated from a Gaussian smearing of 0.2 eV. Each energy had a search for lower electronic states. rev-vdW-DF2's also tested for a magnet, and the other methods have spin only where it found one. Free molecules and solids were relaxed in rev-vdW-DF2 too, in cells and meshes of their own, and each method has one cutoff for them and the slab. Atoms count as bonded within 1.22 times the sum of their covalent radii plus 0.1 Å, and hollows of different stacking aren't told apart. Wavenumbers are with the slab held still, so by the reduced mass the stretch of a bond to one of its atoms is too low, by up to about half where that atom is much the lighter.", "search": "The learned potential PET-MAD relaxed 112 starts, which were made by docking it at random sites. It then tried 64 changes to the lowest. Another learned potential relaxed 144 more starts. DFT relaxed 5 of the proposed structures.", "known_errors": ["Against 9 binding energies of H, O and small molecules on Ru, Rh and Ir, derived from measurements, the mean absolute error was 0.33 eV (29% of the mean size) in rev-vdW-DF2, 0.49 (43%) in r²SCAN+rVV10, 0.33 (29%) in optB88-vdW and 0.29 (25%) in RPBE. In rev-vdW-DF2, all of them were too strong. RPBE's error is mostly that of NH₃ and two alkanes, which it binds too weakly or not at all. In rev-vdW-DF2, 7 differences between them of over 0.2 eV (0.61 on average) were 25% off, and 100% had the right sign. So rev-vdW-DF2 missed our pass mark (0.2 eV and 25%, with differences under 50% off and 85% right in sign). Trends between faces are barely tested. No measured case had a halogen, a precursor or a large ligand, or was on Mo or a compound.", "In all 26 whole reactions that were checked against tabulated enthalpies (of metal halides, carbonyls and RuO₄), all four methods put the way from the gaseous precursor to the film too far uphill, by a mean 1.6 to 1.9 eV a molecule (47% to 57% of the mean size). Their spread doesn't show this error, and how it's shared among the steps is unknown.", "A random 75 early fragments were searched again, about three times as hard and from another seed. In rev-vdW-DF2 that found a state over 0.1 eV lower (3% of a mean formation energy) in 6 of them, by at most 0.8 eV. The larger ones among them had had about 50 to 65 starts on PET-MAD, where later ones have 112."], "first_starts_that_became_something_else_on_PET-MAD": {"Al(CH3)2* + I*": 5}, "adsorption_energy_eV": {"reaction": "Al(CH3)2I(g) → Al(CH3)2I*", "rev-vdW-DF2": -1.74, "r²SCAN+rVV10": -1.89, "optB88-vdW": -1.8, "RPBE": -0.77, "range": "1.12 eV, 72% of their mean size (0.15 eV without RPBE)", "signs": "agree"}, "formation_energy_eV": {"reaction": "Al(solid) + 2 CH4(g) + HI(g) → Al(CH3)2I* + 1.5 H2(g)", "rev-vdW-DF2": -1.47, "r²SCAN+rVV10": -1.56, "optB88-vdW": -1.73, "RPBE": -0.42, "range": "1.31 eV, 101% of their mean size (0.26 eV without RPBE)", "signs": "agree"}, "desorption": {"about": "Whole, by detailed balance with an ideal gas, assuming that every collision sticks with no barrier, on 15 sites a nm². It may react sooner. The adsorbate's atoms vibrate harmonically on a rigid slab, with imaginary modes and those under 50 cm⁻¹ raised to that, which understates the entropy of what is loosely bound.", "°C": [200, 300, 400], "rev-vdW-DF2_zero_point_change_on_adsorbing_eV": 0.01, "free_energy_of_adsorption_at_10_Pa_eV": {"rev-vdW-DF2": [-0.32, -0.03, 0.25], "r²SCAN+rVV10": [-0.47, -0.18, 0.1], "optB88-vdW": [-0.37, -0.09, 0.19], "RPBE": [0.65, 0.94, 1.22]}, "log10_rate_constant_per_s": {"rev-vdW-DF2": [0.4, 3.5, 5.6], "r²SCAN+rVV10": [-1.2, 2.1, 4.4], "optB88-vdW": [-0.2, 3.0, 5.2], "RPBE": [10.7, 12.0, 12.8], "range": [11.9, 9.9, 8.4], "range_without_RPBE": [1.6, 1.4, 1.2]}}, "in_rev-vdW-DF2": {"bonded": "Al to 1 Al and 1 Cu; C to 1 Al; I to 1 Al", "bonds_to_the_slab_Å": {"Al1–Cu(s)": [2.38], "Al1–Al(s)": [2.71], "C2–Al(s)": [2.19], "I10–Al(s)": [2.78]}, "own_bonds_Å": {"Al1–C2": 2.18, "Al1–C6": 1.96, "Al1–I10": 2.78}, "bader_charge_e": -0.3, "bader_charges_e": {"Al1": 2.0, "C2": -0.91, "C6": -0.7, "I10": -0.75}, "work_function_eV": {"clean": 4.09, "with_it": 4.14}, "d_band_centre_of_the_bonded_atoms_when_clean_eV": -3.45, "largest_move_of_a_slab_atom_Å": 0.4, "wavenumbers_cm-1": "30 43 80 84 103 128 144 163 184 200 232 277 396 501 610 632 648 670 1172 1196 1373 1380 1397 1402 2884 2919 2927 2999 3011 3011", "poses_and_their_eV_above_it_on_the_structures_mesh": [["Al to 1 Al and 1 Cu; C to 1 Al; I to 1 Al", 0.0], ["Al to 1 Al and 1 Cu; C to 1 Al; I to 1 Al", 0.02], ["Al to 2 Al and 1 Cu; C to 1 Al; I to 1 Al", 0.08], ["Al to 2 Al and 1 Cu; C to 1 Al; I to 1 Al", 0.11]], "structure_Å": "Al1 0.00 0.00 2.19; C2 0.70 -2.06 2.30; H3 -0.11 -2.09 3.06; H4 0.62 -3.08 1.89; H5 1.66 -1.98 2.82; C6 0.78 0.81 3.80; H7 0.56 0.22 4.70; H8 1.88 0.87 3.70; H9 0.40 1.83 3.94; I10 -2.70 -0.32 2.75; Al(s) 0.92 -1.58 0.18; Cu(s) -0.05 0.74 -0.07; Al(s) -2.53 0.47 0.09"}, "run_times": ["a search for a fragment's poses with the learned potential PET-MAD (125 atoms): 1,012 s on 16 vCPUs (Intel Xeon).", "relaxations with a learned potential, and not DFT (125 atoms): 16 s on one shared H100.", "rev-vdW-DF2 relaxation of a slab, 6 runs (115 to 125 atoms): 109 to 1,391 s each on 16 vCPUs (Intel Xeon).", "rev-vdW-DF2 single point on a slab, with a search for lower electronic states, 4 runs (115 to 125 atoms): 36 to 585 s each on 16 vCPUs (AMD EPYC, Intel Xeon).", "r²SCAN+rVV10 single point on a slab, with a search for lower electronic states, 2 runs (115 to 125 atoms): 228 to 265 s each on 16 vCPUs (AMD EPYC).", "optB88-vdW single point on a slab, with a search for lower electronic states, 2 runs (115 to 125 atoms): 87 to 135 s each on 16 vCPUs (AMD EPYC, Intel Xeon).", "RPBE single point on a slab, with a search for lower electronic states, 2 runs (115 to 125 atoms): 78 to 85 s each on 16 vCPUs (AMD EPYC).", "rev-vdW-DF2 force constants of an adsorbate by finite differences in the DFT code, 2 runs (125 atoms): 794 to 1,485 s each on 16 vCPUs (AMD EPYC, Intel Xeon)."]}